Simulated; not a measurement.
{"formula": "Ti5Rh6Zn", "space_group": "Immm", "property": "Bader charges", "method": {"name": "r²SCAN, with Bader's analysis of the density", "program": "our DFT code", "known_error": "In our tests on over 100 crystals, our DFT code's and VASP's mean charges of an element differed by 0.01 e in the median, and by about 0.3 e at most, in perchlorates, where our DFT code's match a calculation with all the electrons."}, "notes": ["Sites are numbered by element in the order of the structure's list, and are given only where an element's atoms differ by 0.05 e or more.", "A Bader charge is not an oxidation state: in a salt it's usually smaller, and in an alloy it also counts how the atoms share the space.", "Our own script averages the atoms' charges, and gives any maximum of the density on a bond between two like atoms of a non-metal or metalloid to those atoms.", "Electrons between the atoms, as in an electride, count as an atom's unless the density has a maximum there."], "structure": {"cell": {"a": 4.183, "b": 6.615, "c": 12.545}, "sites": [["Ti", "2a", 0, 0, 0], ["Ti", "4i", 0, 0, 0.3401], ["Ti", "4j", 0.5, 0, 0.168], ["Rh", "4h", 0, 0.2538, 0.5], ["Rh", "8l", 0, 0.2489, 0.1681], ["Zn", "2d", 0.5, 0, 0.5]], "relaxed_in": "r²SCAN", "starting_structure": "a calculated one from the Alexandria database"}, "values": {"mean_charges_e": {"Ti": 1.48, "Rh": -1.27, "Zn": 0.23}, "charges_of_unlike_sites_e": {"Ti1": 1.44, "Ti2": 1.5, "Ti3": 1.47, "Rh1": -1.22, "Rh2": -1.3}, "mean_basin_volumes_Å3": {"Ti": 9.4, "Rh": 19.2, "Zn": 11.8}}, "ground_state": {"method": "r²SCAN", "program": "our DFT code", "energy_above_hull_meV_per_atom": 30, "magnetic_order": "none"}, "run_times": {"this_property": ["Our DFT code, r²SCAN single point with Bader charges (12 atoms, 480 k-points): 48 s on 4 vCPUs (AMD EPYC)."]}}